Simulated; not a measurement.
{"formula": "Li2AtBr", "space_group": "P3m1", "property": "refractive index and optical absorption", "method": {"name": "r²SCAN with spin–orbit coupling, by independent particles, with the shift that would give HSE06's gap without the coupling, and without excitons, local fields or phonons", "program": "dft", "known_error": "In our tests it missed 15 measured gaps of compounds of Tl, Pb or Bi by 0.4 eV on average, mostly too low, and eight refractive indices were 4% too high."}, "notes": ["Each transition is smeared by 0.1 eV, which limits how well an onset is placed.", "The onsets rest on HSE06's gap, which is too narrow in such halides, and leave out excitons, which lower a real edge and so take back part of that error. In our tests on five, that gap lay from 1.5 eV under the measured edge of absorption to 0.3 above it.", "The remaining notes are on the crystal's structure and ground state.", "Nearly all the compounds of At from which the hull is built are copies of like elements' compounds, so a missing competing phase is likelier than usual.", "Spin–orbit coupling, left out unless a result names it, is strong in At. In our r²SCAN tests it raised four astatides' formation energies by 0.2 eV per At atom, lowered KAtF₄'s by as much, and narrowed the astatides' gaps by up to 0.9 eV.", "The gap in r²SCAN+rVV10 is typically 20 to 30% too narrow, by our tests.", "With spin–orbit coupling a gap in r²SCAN+rVV10 is usually too narrow, so it needn't be nearer the real one than the gap without."], "values": {"refractive_index_at_long_wavelengths": 1.84, "electronic_permittivity": 3.38, "refractive_index_at_589_nm": 1.89, "refractive_index_at_589_nm_by_polarisation": {"across c": 1.89, "along c": 1.9}, "birefringence_at_long_wavelengths": 0.006, "birefringence_at_589_nm": 0.005, "abbe_number": 21, "onset_of_direct_absorption_at_1_per_μm_eV": 3.43, "onset_above_band_gap_eV": 0.24, "onset_of_direct_absorption_at_10_per_μm_eV": 5.03, "direct_absorption_at_589_nm_per_μm": 0, "efficiency_of_an_ideal_solar_cell_0.5_μm_thick_by_direct_absorption_percent": 1.7}, "structure": {"cell": {"a": 4.402, "c": 7.09}, "sites": [["Li", "1a", 0, 0, 0], ["Li", "1b", "1/3", "2/3", 0.4326], ["At", "1a", 0, 0, 0.5919], ["Br", "1b", "1/3", "2/3", 0.0816]], "relaxed_in": "r²SCAN+rVV10", "starting_structure": "a guess, made by putting other elements into another crystal's structure, with its cell estimated from like compounds, by learned potentials and a fit to DFT's volumes"}, "ground_state": {"method": "r²SCAN+rVV10", "program": "dft", "energy_above_hull_meV_per_atom": 34, "magnetic_order": "none"}, "notes_on_the_results": {"notes": ["Every transition is moved up by 0.33 eV, which without the coupling would make the least direct gap 4.10 eV, as in HSE06. The coupling narrows r²SCAN's least direct gap by 0.91 eV, to 2.87 eV, which the shift makes 3.19 eV. It narrows r²SCAN's band gap by 0.91 eV, and the same change turns the 4.10 eV in HSE06 into 3.19 eV.", "Some polarisation reaches 1 per μm at 3.30 eV, and at 3.94 eV all of them do, a spread of 0.64 eV. By axis, it is first reached at 3.30 eV across c and 3.94 eV along c.", "Up to 10 eV, the mean ε₂, smoothed by 0.1 eV, has peaks of 4.8 at 6.4 eV and 5.8 at 8.1 eV.", "Sunlight (AM1.5G) offers 1.1 mA/cm² above the band gap of 3.19 eV, of which a film 500 nm thick on a mirror, with no reflection at its front, absorbs 0.7. With only the radiative loss of a perfect absorber with that gap, a film's efficiency would be 1.7%.", "Without the coupling, by the same functional and shift, absorption would reach 1 per μm at 4.18 eV, which is 0.08 eV above its band gap of 4.10 eV; the spread between polarisations would be 0.74 eV; the index at 589 nm would be 1.87; the Abbe number would be 25.5; a film's efficiency would be 0.0%."]}, "run_times": {"this_property": ["r²SCAN single point, 2 runs (4 atoms): 4 s (100 k-points) and 9 s (450 k-points) on 4 vCPUs (Intel Xeon).", "r²SCAN single point with band energies, 2 runs (4 atoms, 100 k-points): 6 s (bands at 7 k-points) and 9 s (bands at 68 k-points) on 4 vCPUs (Intel Xeon).", "HSE06 single point with band energies (4 atoms, 75 k-points, bands at 1 k-point): 24 s on 16 vCPUs (AMD EPYC).", "r²SCAN+SOC single point with band energies (4 atoms, 100 k-points, with a search for the band edges over many further k-points): 15 s on 16 vCPUs (Intel Xeon).", "r²SCAN+SOC single point with independent-particle optics (4 atoms, 240 k-points, 30,000-point k-mesh for the optics, 44 empty bands): 12 min on 32 vCPUs (Intel Xeon).", "r²SCAN single point with independent-particle optics (4 atoms, 240 k-points, 30,000-point k-mesh for the optics, 22 empty bands): 4.9 min on 16 vCPUs (Intel Xeon).", "r²SCAN single point with independent-particle optics (4 atoms, 196 k-points, 22 empty bands, k·p interpolation between the k-points): 88 s on 4 vCPUs (Intel Xeon).", "Together these used 8.1 vCPU-hours."]}}